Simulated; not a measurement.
{"formula": "FeNi4Cu3", "space_group": "I4/mmm", "property": "magnetocrystalline anisotropy and orbital moments", "method": {"name": "r²SCAN with spin–orbit coupling, in the projected form, by second variation, summed by tetrahedra", "program": "dft", "known_error": "On 20 ferromagnetic metals in our tests, given their measured structures and orders, it had the measured easy direction for 16 and the anisotropy constant within a factor of two for 10, but another order can reverse its sign. r²SCAN has no unique form for spins that can tilt. On 60 random magnets with small cells, in the DFT code but with smearing, older PAW data and coarser k-meshes, the spin–orbit part in its multicollinear form, which we trust less, differed from the projected form's by a median of 21%, and had the other sign for 6. In the projected form, second variation came within 10% of self-consistent runs for 56 of the 58 of those that had both."}, "notes": ["These values belong to the calculated collinear order, which may well not be the real one, and another order would have others.", "The anisotropy is for 0 K, and includes the dipolar energy. We haven't tested the orbital moments against measurements.", "An element's sites are numbered as they come in the structure.", "The remaining notes are on the crystal's structure and ground state.", "r²SCAN puts the magnetic metals Cr, Fe and Co too low in energy beside many of their compounds, so one that has been made can seem unstable, most of all where that element is among its competing phases.", "r²SCAN can give a metal moments that are too large, or that the real one lacks, and can choose the wrong order."], "caution": "The crystal's structure or ground state is in some doubt; see the notes after the results.", "values": {"anisotropy_constant_MJ_per_m3": -0.85, "anisotropy_energy_meV_per_magnetic_atom": -0.093, "easy_plane_at_right_angles_to": "c", "direction_is_clear_of_the_k_point_error": true, "field_that_turns_it_out_of_the_plane_T": 3.1, "spin_magnetisation_T": 0.69, "orbital_moments_μB": {"spins along c": {"Fe": 0.044, "Ni": 0.04, "Cu1": 0.005}, "spins along a": {"Fe": 0.055, "Ni": 0.042, "Cu1": 0.007}}}, "structure": {"cell": {"a": 3.595, "c": 13.615}, "sites": [["Fe", "2a", 0, 0, 0], ["Ni", "8g", 0, 0.5, 0.1236], ["Cu", "2b", 0, 0, 0.5], ["Cu", "4e", 0, 0, 0.2506]], "relaxed_in": "r²SCAN", "starting_structure": "a calculated one from the Alexandria database"}, "ground_state": {"method": "r²SCAN", "program": "dft", "energy_above_hull_meV_per_atom": 81, "magnetic_order": "ferromagnetic", "kind_of_order_is_decided_in_this_method": false}, "notes_on_the_results": {"notes": ["Spin–orbit coupling is added to the collinear state by second variation. In r²SCAN the spin moments within atomic spheres are Fe 3.15, Ni 0.57, Cu1 0.08 μB. The magnetic atoms are taken to be those of Fe and Ni.", "The spins lie in the plane at right angles to c. Along c they cost 0.093 meV per magnetic atom more, so K = −0.85 MJ/m³, to within about 0.02 from the k-points and how they are summed.", "In meV per magnetic atom, the energy along a less that along c is made of −0.084 from spin–orbit coupling in second variation with smearing, −0.004 from removing the smearing and −0.005 from the dipolar fields between the atoms (without a sample's shape). Half the change in each element's spin–orbit energy is Fe −0.069, Ni −0.021, Cu +0.006. That splits what two elements cause together equally between them, and would add up to the first part if second order were exact.", "Orbital moments are means over a site's atoms, projected on orthogonalised (Löwdin) atomic orbitals, in second variation, and positive where parallel to the atom's spin.", "As a magnet it has no easy axis, and so no magnetic hardness.", "The dipolar part is summed over the spin density of the run without spin–orbit coupling. It leaves out each atom's field on itself, taking an atom to be all the points that lie nearest to it.", "In its projected form, r²SCAN sees the spin density only along the direction that is being tested, so a tilt of the spins away from that direction has no exchange field.", "The finest k-mesh has 4,096 points. The directions' energies are summed on it by tetrahedra, which have no smearing but converge more slowly with the k-mesh. The density, the spin and orbital moments and the elements' shares have a Gaussian smearing of 0.1 eV. The PAW data and the cutoff, of 561 eV, are the defaults of the DFT code.", "The remaining notes are on the crystal's structure and ground state.", "The magnetic order is undecided, since the lowest states are too close to rank with confidence."]}, "run_times": {"this_property": ["r²SCAN single point (8 atoms, 512 k-points, spin-polarised): 16 s on 4 vCPUs (Intel Xeon).", "NumPy and SciPy, dipolar sum over the spin density: 3 s on 4 vCPUs (Intel Xeon).", "r²SCAN single point with force-theorem magnetic anisotropy, continued from the converged state, 2 runs (8 atoms, 512 k-points, spin-polarised): 52 s and 2.5 min (4,096-point k-mesh for the non-self-consistent bands) on 4 vCPUs (Intel Xeon).", "Together these used 15 vCPU-minutes."]}}